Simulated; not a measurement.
{"subject": "A step of wet etching: the Si–O bond of SiF₃–OSi(CH₃)₃, attacked in water by water, helped by H₃PO₄, with 3 further water molecules", "context": "The cluster is a free molecule that stands for one site of a silylated oxide or low-k film, with no lattice to hold it. The etchant is met in hot phosphoric acid. Clusters and etchants are crossed systematically, so this needn't be a workable etch, and one step's rate isn't a film's etch rate.", "cluster_smiles": "C[Si](C)(C)[O:2][Si:1](F)(F)F", "etchant_smiles": "[OH2:3].OP(O)(O)=O", "numbered_atoms": "1 is the centre, 2 leaves it, and 3 or an atom like it attacks. Protons on N, O, S and halogens are free to move, so the names are of the starting forms.", "total_charge": 0, "method": {"search": "A learned potential (OrbMol-v2), with a correction for the solvent that we fitted to DFT, searched at random for the complexes, intermediates and saddles, with protons passing directly or by way of the other molecules. It kept only paths on which the named etchant breaks the named bond, though a water may bind the centre too, and which leave the cluster's other bonds whole. So an attack by another of the molecules, on another bond or on a capping group may be faster. Most of that search ran on a quicker network that we taught to copy the potential, which then refined the lowest. All structures are closed shells, so no path by way of radicals, or of the solid's own electrons and holes, was searched.", "structures_and_vibrations": "B3LYP-D4 in PySCF, in a C-PCM continuum of water with SMD's radii (but at least 2 Å for metals), then converged the lowest candidates, followed each saddle downhill to both its ends by relaxations in short steps, and gave the vibrations, by differences of its forces. Its basis is def2-SVP on H to F, and def2-TZVP on heavier atoms without the main groups' f functions, with diffuse functions on N, chalcogens and halogens. Every structure, vibration and energy here is from DFT or beyond. ", "energies": "Final energies are single points by PySCF, in the def2-TZVPD basis with density fitting, in SMD's continuum of water at 25 °C, with SMD18's radii for Br and I and at least 2 Å for each metal. Elements past Kr have def2's scalar-relativistic core potentials, and there is no other relativity, no spin–orbit coupling and no counterpoise correction. The second continuum is C-PCM, with 1.2 times the van der Waals radii (1.32 Å for H, and at least 2.4 Å for metals) and no surface tensions. The values in a vacuum are on the same structures. There most ions with two or more negative charges don't bind their last electrons, which only the basis holds in. CCSD(T) is a composite estimate of its basis limit in a vacuum, with ωB97M-V's solvation energy added: Hartree–Fock in quadruple zeta, MP2's correlation extrapolated from triple and quadruple zeta (both by PySCF), and Psi4's DLPNO-CCSD(T) less its local MP2 in triple zeta, with its normal cut-offs, but for a tight one on pairs and looser ones on triples. The bases are jun-cc-pV(n+d)Z for H, B to F and Al to Cl, cc-pwCVnZ for the d block, and aug-cc-pwCVnZ less its highest diffuse shell for the heavier p block, with core potentials from Cu on. The d block's outer cores and the heavier p block's d shells are correlated, and other cores are frozen. On 14 small reactions of ours, the local approximation was 0.014 eV (0.6% of their mean size) from canonical CCSD(T) on average, and at most 0.04 eV (3%), and bound every complex a little too weakly.", "charges_and_bond_orders": "Charges, Wiberg's bond orders (both in intrinsic atomic orbitals) and frontier levels are ωB97M-V's in SMD. Atoms are numbered by their lines in that point's own structure, and angles are in degrees.", "free_energies": "A free energy adds to each method's energy the zero-point and thermal terms of a rigid rotor and harmonic oscillator, with Grimme's free-rotor entropy for soft modes, at 1 mol/L. Each state is the lowest arrangement that was found for it, with no symmetry number or entropy of conformers, so values are for one bond. Changes of conformer and of hydrogen bonds, the moves of protons away from an intermediate's centre or within the reactants' and products' complexes, and a metal's uptake of water are all taken to be fast.", "barriers_and_rates": "The barrier is the largest rise in free energy along the path, from the separate reactants, their complex, or any intermediate that is reached before that rise's top. B3LYP-D4, with estimated thermal terms, judges which minima off the path are so reached. But where such a minimum seemed deep enough to raise the barrier, and its way in lay within about 30 kJ/mol of that top, ωB97M-V at 25 °C settles it for all methods. Every method's barrier is along the path that is lowest by ωB97M-V, which needn't be its own lowest. Rates are Eyring's, with no tunnelling or recrossing. The continuum is that of pure water at 25 °C at every temperature, which is a rough stand-in for a hot or concentrated bath, and its own entropy is counted in the energy. Bringing molecules together costs a gas's entropy here, so a barrier from the separate reactants probably grows too fast with temperature, by roughly 15 kJ/mol in 100 K, and these rates give no reliable activation energy."}, "known_errors": "These calculations missed their check against measurements, in every method. On 31 measured rates of molecules in water, ωB97M-V's barriers are 13 kJ/mol (17%) off on average, which is over a hundredfold in rate. It orders 49 of 53 clearly different pairs of molecules' rates rightly, but its differences are about as far off as the measured ones are large. Against 19 etch rates of Si, Ge and their compounds, each taken as one site's barrier, it's 27 kJ/mol (30%) off, and orders only 16 of 21 clear pairs rightly, so it doesn't predict selectivities. Its 22 activation energies are 30 kJ/mol (51%) too low on average. No molecule tested an oxidation, fluoride's attack on Si, or any bond of Si or Ge but Si–O, and nothing tested HfO₂, ZrO₂, a low-k film or any III–V compound but AlN. For Si–O bonds, ωB97M-V's barriers are 13 kJ/mol (19%) too high on average for four methylsiloxanes with H₃O⁺ and OH⁻, but 30 (30%) too low against six etch rates of silica. Water's own path also runs in such a bath, so a barrier above water's doesn't mean that this etchant slows the step. In our own tests, three new searches in place of the one, with an earlier and less thorough way of following them up, moved 102 barriers by 4 kJ/mol (6%) on average, 13 of them by over 10, and by at most 26. Converging and vibrating the structures again in a triple-zeta basis on every atom moved 21 smaller cases' barriers by 1.2 kJ/mol (1.4%) on average, and by at most 4. The forces leave out the grid's response. Adding it, on a finer grid, moved 34 structures' free energies by 0.3 kJ/mol on average (0.4% of a typical barrier), and by at most 3.", "separate_reactants": {"about": "The zero of every level is the cluster alone at 1 mol/L, and the etchant together with its waters at 1 mol/L, each in the continuum.", "cluster": {"centre": "Si6", "centre's_charge": 2.14, "centre's_neighbours": [{"atoms": "Si6–O5", "group": "O(Si), which leaves", "length_ang": 1.567, "bond_order": 0.84, "charge": -1.01, "hydrogen_bonds_accepted": 0}, {"atoms": "Si6–F7", "group": "F", "length_ang": 1.59, "bond_order": 0.65, "charge": -0.57, "hydrogen_bonds_accepted": 0, "angle_from_the_leaving_atom": 113}, {"atoms": "Si6–F8", "group": "F", "length_ang": 1.588, "bond_order": 0.66, "charge": -0.57, "hydrogen_bonds_accepted": 0, "angle_from_the_leaving_atom": 112}, {"atoms": "Si6–F9", "group": "F", "length_ang": 1.59, "bond_order": 0.65, "charge": -0.57, "hydrogen_bonds_accepted": 0, "angle_from_the_leaving_atom": 113}], "highest_filled_eV": -10.622, "lowest_empty_eV": 0.702}, "etchant_with_its_waters": {"molecules": "H₃PO₄ + 4 H₂O", "highest_filled_eV": -11.133}}, "mechanism": "associative: the centre takes a new group, and the bond breaks afterwards", "lowest_path_found": [{"point": "the reactants' complex", "molecules": "Si₂C₃H₉OF₃ + H₃PO₄ + 4 H₂O", "free_energy_at_25_C_kJ_per_mol": {"ωB97M-V": 30.1, "PBE0-D3(BJ)": 30.3, "r²SCAN-D4": 27.5, "LC-ωPBE-D3(BJ)": 29.6, "ωB97M-V in C-PCM": 44.7}, "energy_without_thermal_terms_by_ωB97M-V_kJ_per_mol": -35.2, "centre": "Si6", "centre's_charge": 2.11, "centre's_neighbours": [{"atoms": "Si6–O5", "group": "O(Si), which leaves", "length_ang": 1.57, "bond_order": 0.84, "charge": -1.0, "hydrogen_bonds_accepted": 0}, {"atoms": "Si6–F7", "group": "F", "length_ang": 1.588, "bond_order": 0.66, "charge": -0.57, "hydrogen_bonds_accepted": 0, "angle_from_the_leaving_atom": 113}, {"atoms": "Si6–F8", "group": "F", "length_ang": 1.586, "bond_order": 0.66, "charge": -0.56, "hydrogen_bonds_accepted": 0, "angle_from_the_leaving_atom": 114}, {"atoms": "Si6–F9", "group": "F", "length_ang": 1.594, "bond_order": 0.65, "charge": -0.57, "hydrogen_bonds_accepted": 0, "angle_from_the_leaving_atom": 112}]}, {"point": "saddle 1", "what": "Between the two ends of its descents, Si6–O18 forms.", "unstable_mode_per_cm": "156i", "that_mode_mostly_changes": ["Si6–O18"], "free_energy_at_25_C_kJ_per_mol": {"ωB97M-V": 47.2, "PBE0-D3(BJ)": 48.8, "r²SCAN-D4": 45.4, "LC-ωPBE-D3(BJ)": 48.6, "ωB97M-V in C-PCM": 59.0}, "energy_without_thermal_terms_by_ωB97M-V_kJ_per_mol": -24.9, "centre": "Si6", "centre's_charge": 2.06, "centre's_neighbours": [{"atoms": "Si6–O5", "group": "O(Si), which leaves", "length_ang": 1.613, "bond_order": 0.75, "charge": -0.99, "hydrogen_bonds_accepted": 1}, {"atoms": "Si6–F7", "group": "F", "length_ang": 1.626, "bond_order": 0.6, "charge": -0.6, "hydrogen_bonds_accepted": 0, "angle_from_the_leaving_atom": 103}, {"atoms": "Si6–F8", "group": "F", "length_ang": 1.599, "bond_order": 0.64, "charge": -0.57, "hydrogen_bonds_accepted": 0, "angle_from_the_leaving_atom": 120}, {"atoms": "Si6–F9", "group": "F", "length_ang": 1.597, "bond_order": 0.65, "charge": -0.57, "hydrogen_bonds_accepted": 0, "angle_from_the_leaving_atom": 116}, {"atoms": "Si6–O18", "group": "OH₂", "length_ang": 2.276, "bond_order": 0.22, "charge": -0.7, "hydrogen_bonds_accepted": 1, "angle_from_the_leaving_atom": 84}]}, {"point": "intermediate 1", "what": "an adduct", "molecules": "Si₂C₃H₁₁O₂F₃ + H₃PO₄ + 3 H₂O", "free_energy_at_25_C_kJ_per_mol": {"ωB97M-V": 25.7, "PBE0-D3(BJ)": 25.1, "r²SCAN-D4": 19.5, "LC-ωPBE-D3(BJ)": 21.7, "ωB97M-V in C-PCM": 34.8}, "energy_without_thermal_terms_by_ωB97M-V_kJ_per_mol": -38.9, "centre": "Si6", "centre's_charge": 2.02, "centre's_neighbours": [{"atoms": "Si6–O5", "group": "O(Si), which leaves", "length_ang": 1.624, "bond_order": 0.74, "charge": -1.01, "hydrogen_bonds_accepted": 0}, {"atoms": "Si6–F7", "group": "F", "length_ang": 1.707, "bond_order": 0.49, "charge": -0.61, "hydrogen_bonds_accepted": 1, "angle_from_the_leaving_atom": 93}, {"atoms": "Si6–F8", "group": "F", "length_ang": 1.684, "bond_order": 0.52, "charge": -0.64, "hydrogen_bonds_accepted": 0, "angle_from_the_leaving_atom": 96}, {"atoms": "Si6–F9", "group": "F", "length_ang": 1.634, "bond_order": 0.61, "charge": -0.59, "hydrogen_bonds_accepted": 0, "angle_from_the_leaving_atom": 120}, {"atoms": "Si6–O10", "group": "OH₂", "length_ang": 1.735, "bond_order": 0.55, "charge": -0.72, "hydrogen_bonds_accepted": 0, "angle_from_the_leaving_atom": 119}]}, {"point": "saddle 2", "what": "Between the two ends of its descents, H32 moves from O10 to O14.", "unstable_mode_per_cm": "98i", "that_mode_mostly_changes": ["O10–H32", "O14–H32"], "free_energy_at_25_C_kJ_per_mol": {"ωB97M-V": 25.6, "PBE0-D3(BJ)": 22.8, "r²SCAN-D4": 15.1, "LC-ωPBE-D3(BJ)": 20.5, "ωB97M-V in C-PCM": 32.0}, "energy_without_thermal_terms_by_ωB97M-V_kJ_per_mol": -31.2, "note": "By ωB97M-V, with the thermal terms, it lies under a neighbouring minimum, and so is no barrier from that side.", "centre": "Si6", "centre's_charge": 2.0, "centre's_neighbours": [{"atoms": "Si6–O5", "group": "O(Si), which leaves", "length_ang": 1.632, "bond_order": 0.72, "charge": -1.01, "hydrogen_bonds_accepted": 0}, {"atoms": "Si6–F7", "group": "F", "length_ang": 1.728, "bond_order": 0.47, "charge": -0.62, "hydrogen_bonds_accepted": 1, "angle_from_the_leaving_atom": 91}, {"atoms": "Si6–F8", "group": "F", "length_ang": 1.7, "bond_order": 0.51, "charge": -0.64, "hydrogen_bonds_accepted": 0, "angle_from_the_leaving_atom": 95}, {"atoms": "Si6–F9", "group": "F", "length_ang": 1.639, "bond_order": 0.6, "charge": -0.6, "hydrogen_bonds_accepted": 0, "angle_from_the_leaving_atom": 119}, {"atoms": "Si6–O10", "group": "OH", "length_ang": 1.693, "bond_order": 0.63, "charge": -0.82, "hydrogen_bonds_accepted": 1, "angle_from_the_leaving_atom": 121}], "other_changing_bonds": [{"atoms": "O10–H32", "length_ang": 1.312, "bond_order": 0.31}, {"atoms": "O14–H32", "length_ang": 1.115, "bond_order": 0.52}]}, {"point": "intermediate 2", "what": "an adduct", "molecules": "Si₂C₃H₁₀O₂F₃⁻ + H₄PO₄⁺ + 3 H₂O", "free_energy_at_25_C_kJ_per_mol": {"ωB97M-V": 24.9, "PBE0-D3(BJ)": 22.4, "r²SCAN-D4": 15.9, "LC-ωPBE-D3(BJ)": 18.4, "ωB97M-V in C-PCM": 30.4}, "energy_without_thermal_terms_by_ωB97M-V_kJ_per_mol": -34.9, "centre": "Si6", "centre's_charge": 2.0, "centre's_neighbours": [{"atoms": "Si6–O5", "group": "O(Si), which leaves", "length_ang": 1.649, "bond_order": 0.68, "charge": -0.99, "hydrogen_bonds_accepted": 1}, {"atoms": "Si6–F7", "group": "F", "length_ang": 1.637, "bond_order": 0.6, "charge": -0.6, "hydrogen_bonds_accepted": 0, "angle_from_the_leaving_atom": 119}, {"atoms": "Si6–F8", "group": "F", "length_ang": 1.7, "bond_order": 0.52, "charge": -0.65, "hydrogen_bonds_accepted": 0, "angle_from_the_leaving_atom": 93}, {"atoms": "Si6–F9", "group": "F", "length_ang": 1.723, "bond_order": 0.47, "charge": -0.61, "hydrogen_bonds_accepted": 1, "angle_from_the_leaving_atom": 93}, {"atoms": "Si6–O16", "group": "OH", "length_ang": 1.689, "bond_order": 0.66, "charge": -0.84, "hydrogen_bonds_accepted": 1, "angle_from_the_leaving_atom": 118}]}, {"point": "saddle 3", "what": "Between the two ends of its descents, H32 moves from O14 to O5.", "unstable_mode_per_cm": "555i", "that_mode_mostly_changes": ["O14–H32", "O5–H32"], "free_energy_at_25_C_kJ_per_mol": {"ωB97M-V": 47.2, "PBE0-D3(BJ)": 43.9, "r²SCAN-D4": 34.6, "LC-ωPBE-D3(BJ)": 42.7, "ωB97M-V in C-PCM": 61.5}, "energy_without_thermal_terms_by_ωB97M-V_kJ_per_mol": -20.6, "centre": "Si6", "centre's_charge": 2.01, "centre's_neighbours": [{"atoms": "Si6–O5", "group": "OH(Si), which leaves", "length_ang": 1.793, "bond_order": 0.5, "charge": -0.9, "hydrogen_bonds_accepted": 0}, {"atoms": "Si6–F7", "group": "F", "length_ang": 1.642, "bond_order": 0.58, "charge": -0.59, "hydrogen_bonds_accepted": 1, "angle_from_the_leaving_atom": 89}, {"atoms": "Si6–F8", "group": "F", "length_ang": 1.632, "bond_order": 0.6, "charge": -0.58, "hydrogen_bonds_accepted": 0, "angle_from_the_leaving_atom": 89}, {"atoms": "Si6–F9", "group": "F", "length_ang": 1.679, "bond_order": 0.54, "charge": -0.63, "hydrogen_bonds_accepted": 0, "angle_from_the_leaving_atom": 176}, {"atoms": "Si6–O18", "group": "OH", "length_ang": 1.663, "bond_order": 0.69, "charge": -0.87, "hydrogen_bonds_accepted": 1, "angle_from_the_leaving_atom": 93}], "other_changing_bonds": [{"atoms": "O5–H32", "length_ang": 1.187, "bond_order": 0.42}, {"atoms": "O14–H32", "length_ang": 1.222, "bond_order": 0.4}]}, {"point": "intermediate 3", "what": "an adduct", "molecules": "Si₂C₃H₁₁O₂F₃ + H₃PO₄ + 3 H₂O", "free_energy_at_25_C_kJ_per_mol": {"ωB97M-V": 43.0, "PBE0-D3(BJ)": 43.2, "r²SCAN-D4": 38.9, "LC-ωPBE-D3(BJ)": 41.5, "ωB97M-V in C-PCM": 47.3}, "energy_without_thermal_terms_by_ωB97M-V_kJ_per_mol": -32.9, "centre": "Si6", "centre's_charge": 2.03, "centre's_neighbours": [{"atoms": "Si6–O5", "group": "OH(Si), which leaves", "length_ang": 1.863, "bond_order": 0.42, "charge": -0.82, "hydrogen_bonds_accepted": 0}, {"atoms": "Si6–F7", "group": "F", "length_ang": 1.668, "bond_order": 0.56, "charge": -0.63, "hydrogen_bonds_accepted": 0, "angle_from_the_leaving_atom": 177}, {"atoms": "Si6–F8", "group": "F", "length_ang": 1.63, "bond_order": 0.6, "charge": -0.58, "hydrogen_bonds_accepted": 1, "angle_from_the_leaving_atom": 87}, {"atoms": "Si6–F9", "group": "F", "length_ang": 1.621, "bond_order": 0.6, "charge": -0.58, "hydrogen_bonds_accepted": 0, "angle_from_the_leaving_atom": 87}, {"atoms": "Si6–O16", "group": "OH", "length_ang": 1.644, "bond_order": 0.73, "charge": -0.88, "hydrogen_bonds_accepted": 1, "angle_from_the_leaving_atom": 88}]}, {"point": "saddle 4", "what": "Between the two ends of its descents, Si6–O5 breaks.", "unstable_mode_per_cm": "144i", "that_mode_mostly_changes": ["O5–Si6"], "free_energy_at_25_C_kJ_per_mol": {"ωB97M-V": 55.9, "PBE0-D3(BJ)": 58.9, "r²SCAN-D4": 53.3, "LC-ωPBE-D3(BJ)": 58.7, "ωB97M-V in C-PCM": 72.9}, "energy_without_thermal_terms_by_ωB97M-V_kJ_per_mol": -18.7, "centre": "Si6", "centre's_charge": 2.05, "centre's_neighbours": [{"atoms": "Si6–O5", "group": "OH(Si), which leaves", "length_ang": 2.177, "bond_order": 0.26, "charge": -0.82, "hydrogen_bonds_accepted": 1}, {"atoms": "Si6–F7", "group": "F", "length_ang": 1.603, "bond_order": 0.63, "charge": -0.57, "hydrogen_bonds_accepted": 0, "angle_from_the_leaving_atom": 81}, {"atoms": "Si6–F8", "group": "F", "length_ang": 1.634, "bond_order": 0.59, "charge": -0.61, "hydrogen_bonds_accepted": 0, "angle_from_the_leaving_atom": 175}, {"atoms": "Si6–F9", "group": "F", "length_ang": 1.606, "bond_order": 0.63, "charge": -0.58, "hydrogen_bonds_accepted": 0, "angle_from_the_leaving_atom": 82}, {"atoms": "Si6–O18", "group": "OH", "length_ang": 1.615, "bond_order": 0.79, "charge": -0.89, "hydrogen_bonds_accepted": 1, "angle_from_the_leaving_atom": 88}]}, {"point": "the products' complex", "molecules": "SiC₃H₁₀O + SiHOF₃ + H₃PO₄ + 3 H₂O", "free_energy_at_25_C_kJ_per_mol": {"ωB97M-V": 31.6, "PBE0-D3(BJ)": 27.7, "r²SCAN-D4": 22.2, "LC-ωPBE-D3(BJ)": 32.6, "ωB97M-V in C-PCM": 32.9}, "energy_without_thermal_terms_by_ωB97M-V_kJ_per_mol": -27.2, "centre": "Si6", "centre's_charge": 2.12, "centre's_neighbours": [{"atoms": "Si6–O5", "group": "OH(Si), which leaves", "length_ang": 3.144, "bond_order": 0.03, "charge": -0.84, "hydrogen_bonds_accepted": 1}, {"atoms": "Si6–F7", "group": "F", "length_ang": 1.587, "bond_order": 0.65, "charge": -0.57, "hydrogen_bonds_accepted": 0}, {"atoms": "Si6–F8", "group": "F", "length_ang": 1.593, "bond_order": 0.65, "charge": -0.58, "hydrogen_bonds_accepted": 0}, {"atoms": "Si6–F9", "group": "F", "length_ang": 1.587, "bond_order": 0.65, "charge": -0.57, "hydrogen_bonds_accepted": 0}, {"atoms": "Si6–O18", "group": "OH", "length_ang": 1.584, "bond_order": 0.85, "charge": -0.92, "hydrogen_bonds_accepted": 1}]}], "barrier": {"at_25_C_kJ_per_mol": {"ωB97M-V": 55.9, "PBE0-D3(BJ)": 58.9, "r²SCAN-D4": 53.3, "LC-ωPBE-D3(BJ)": 58.7, "ωB97M-V in C-PCM": 72.9}, "range_over_the_methods_kJ_per_mol": 19.6, "that_range_as_percent_of_ωB97M-V's_barrier": 35, "by_ωB97M-V_it_runs": "from the separate reactants to saddle 4", "its_parts_by_ωB97M-V_kJ_per_mol": {"energy_in_a_vacuum": 10.5, "the_continuum": -29.2, "zero_point_energy": 11.7, "thermal_enthalpy": -3.5, "minus_T_times_entropy": 66.4}, "the_same_rise_by_the_structures'_B3LYP-D4_kJ_per_mol": 52.8}, "rates": [{"celsius": 25, "barrier_by_ωB97M-V_kJ_per_mol": 55.9, "log10_of_the_rate_per_second_with_1_mol_per_L_of_etchant": {"ωB97M-V": 3.0, "PBE0-D3(BJ)": 2.5, "r²SCAN-D4": 3.5, "LC-ωPBE-D3(BJ)": 2.5, "ωB97M-V in C-PCM": 0.0}, "log10_of_the_dilute_rate_constant_from_the_separate_reactants_by_ωB97M-V_L_per_mol_s": 3.0}, {"celsius": 80, "barrier_by_ωB97M-V_kJ_per_mol": 68.3, "log10_of_the_rate_per_second_with_1_mol_per_L_of_etchant": {"ωB97M-V": 2.8, "PBE0-D3(BJ)": 2.3, "r²SCAN-D4": 3.1, "LC-ωPBE-D3(BJ)": 2.4, "ωB97M-V in C-PCM": 0.3}}, {"celsius": 160, "barrier_by_ωB97M-V_kJ_per_mol": 86.4, "log10_of_the_rate_per_second_with_1_mol_per_L_of_etchant": {"ωB97M-V": 2.5, "PBE0-D3(BJ)": 2.2, "r²SCAN-D4": 2.9, "LC-ωPBE-D3(BJ)": 2.2, "ωB97M-V in C-PCM": 0.5}}], "other_minima": [{"point": "intermediate 4", "what": "an adduct", "molecules": "Si₂C₃H₁₂PO₅F₃ + 4 H₂O", "free_energy_at_25_C_kJ_per_mol": {"ωB97M-V": 13.5, "PBE0-D3(BJ)": 14.8, "r²SCAN-D4": 11.4, "LC-ωPBE-D3(BJ)": 9.5, "ωB97M-V in C-PCM": 22.1}, "energy_without_thermal_terms_by_ωB97M-V_kJ_per_mol": -49.3, "centre": "Si6", "centre's_charge": 2.01, "centre's_neighbours": [{"atoms": "Si6–O5", "group": "O(Si), which leaves", "length_ang": 1.62, "bond_order": 0.74, "charge": -1.01, "hydrogen_bonds_accepted": 0}, {"atoms": "Si6–F7", "group": "F", "length_ang": 1.683, "bond_order": 0.54, "charge": -0.63, "hydrogen_bonds_accepted": 0, "angle_from_the_leaving_atom": 96}, {"atoms": "Si6–F8", "group": "F", "length_ang": 1.646, "bond_order": 0.57, "charge": -0.58, "hydrogen_bonds_accepted": 1, "angle_from_the_leaving_atom": 121}, {"atoms": "Si6–F9", "group": "F", "length_ang": 1.632, "bond_order": 0.6, "charge": -0.6, "hydrogen_bonds_accepted": 0, "angle_from_the_leaving_atom": 120}, {"atoms": "Si6–O11", "group": "O(P)", "length_ang": 1.818, "bond_order": 0.47, "charge": -0.97, "hydrogen_bonds_accepted": 0, "angle_from_the_leaving_atom": 92}]}], "ways_into_side_wells": [{"from": "the reactants' complex", "to": "intermediate 4", "point": "saddle 5", "what": "Between the two ends of its descents, Si6–O11 forms.", "unstable_mode_per_cm": "133i", "that_mode_mostly_changes": ["Si6–O11"], "free_energy_at_25_C_kJ_per_mol": {"ωB97M-V": 30.0, "PBE0-D3(BJ)": 34.3, "r²SCAN-D4": 29.3, "LC-ωPBE-D3(BJ)": 31.3, "ωB97M-V in C-PCM": 39.4}, "energy_without_thermal_terms_by_ωB97M-V_kJ_per_mol": -33.0, "note": "By ωB97M-V, with the thermal terms, it lies under a neighbouring minimum, and so is no barrier from that side.", "centre": "Si6", "centre's_charge": 2.05, "centre's_neighbours": [{"atoms": "Si6–O5", "group": "O(Si), which leaves", "length_ang": 1.592, "bond_order": 0.79, "charge": -1.0, "hydrogen_bonds_accepted": 0}, {"atoms": "Si6–F7", "group": "F", "length_ang": 1.633, "bond_order": 0.59, "charge": -0.6, "hydrogen_bonds_accepted": 0, "angle_from_the_leaving_atom": 103}, {"atoms": "Si6–F8", "group": "F", "length_ang": 1.6, "bond_order": 0.64, "charge": -0.57, "hydrogen_bonds_accepted": 0, "angle_from_the_leaving_atom": 120}, {"atoms": "Si6–F9", "group": "F", "length_ang": 1.6, "bond_order": 0.64, "charge": -0.57, "hydrogen_bonds_accepted": 0, "angle_from_the_leaving_atom": 119}, {"atoms": "Si6–O11", "group": "O(P)", "length_ang": 2.291, "bond_order": 0.22, "charge": -0.99, "hydrogen_bonds_accepted": 1, "angle_from_the_leaving_atom": 85}]}], "net_reaction": {"about": "That bond's reaction with the neutral reagent, between separate molecules in the continuum with no explicit water, each at 1 mol/L but for water, which is pure. Against eight measured equilibria, ωB97M-V's net reactions are 28 kJ/mol (109%) too favourable for the four in which HF replaces a borate's OH, and 6 (47%) off on average for the rest.", "smiles": "C[Si](C)(C)O[Si](F)(F)F + O >> C[Si](C)(C)O + O[Si](F)(F)F", "free_energy_at_25_C_kJ_per_mol": {"ωB97M-V": 12.1, "PBE0-D3(BJ)": 13.1, "r²SCAN-D4": 11.1, "LC-ωPBE-D3(BJ)": 15.2, "CCSD(T)": 12.7, "ωB97M-V in C-PCM": 12.1}, "energy_without_thermal_terms_by_ωB97M-V_kJ_per_mol": 30.1}, "other_saddles_or_held_points": {"about": "These are the structures' own B3LYP-D4 energies, with no thermal terms, above the reactants' complex. None is on the paths above.", "list": [{"between": ["an adduct", "an adduct"], "is_a_saddle": true, "energy_kJ_per_mol": 3.2, "changing_bonds_ang": ["O–H 1.18", "O–H 1.23"]}, {"between": ["an adduct", "an adduct"], "is_a_saddle": true, "energy_kJ_per_mol": 7.2, "changing_bonds_ang": ["O–H 1.14", "O–H 1.28"]}, {"between": ["intermediate 1", "an adduct"], "is_a_saddle": true, "energy_kJ_per_mol": 19.2, "changing_bonds_ang": ["Si–O 3.06"]}, {"between": ["the products' complex", "an adduct"], "is_a_saddle": true, "energy_kJ_per_mol": 32.3, "changing_bonds_ang": ["O–Si 2.89"]}, {"between": ["the products' complex", "an adduct"], "is_a_saddle": true, "energy_kJ_per_mol": 45.7, "changing_bonds_ang": ["O–Si 2.81", "O–H 1.04", "O–H 1.49"]}]}, "starts_in_the_search": 9315, "series": ["SiF₃ bound to another Si through O, in which what changes is the group that leaves", "SiF₃–OSi(CH₃)₃ with each etchant"], "structures_ang": {"the separate cluster": ["C 1.600 0.469 -0.942", "Si 0.142 -0.435 -0.227", "C 0.610 -1.481 1.236", "C -0.806 -1.387 -1.507", "O -0.926 0.749 0.353", "Si -1.264 2.105 1.062", "F -1.073 2.047 2.640", "F -2.774 2.532 0.816", "F -0.369 3.318 0.557", "H 1.290 1.130 -1.768", "H 2.099 1.084 -0.174", "H 2.338 -0.249 -1.336", "H 1.304 -2.281 0.927", "H -0.279 -1.954 1.684", "H 1.109 -0.876 2.010", "H -1.126 -0.730 -2.333", "H -1.702 -1.856 -1.069", "H -0.175 -2.185 -1.931"], "the reactants' complex": ["C -1.249 1.154 -2.463", "Si -0.428 1.925 -0.985", "C 0.324 3.576 -1.391", "C -1.569 2.014 0.478", "O 0.850 0.907 -0.538", "Si 2.314 0.378 -0.734", "F 3.222 0.555 0.557", "F 2.402 -1.147 -1.158", "F 3.079 1.170 -1.888", "O 1.280 -4.195 -1.619", "O 1.152 -1.340 1.596", "P -0.029 -2.350 1.323", "O 0.531 -3.674 0.950", "O -0.905 -2.435 2.619", "O -0.977 -1.715 0.248", "O -1.776 -0.172 3.498", "O -0.462 -2.210 -2.223", "O 0.703 0.903 2.920", "H -0.516 0.958 -3.263", "H -2.019 1.833 -2.865", "H -1.736 0.203 -2.198", "H 1.017 3.500 -2.244", "H -0.465 4.299 -1.657", "H 0.879 3.980 -0.528", "H -2.474 2.583 0.209", "H -1.878 1.007 0.797", "H -1.092 2.520 1.332", "H 1.046 -4.087 -0.664", "H 0.207 -2.941 -2.155", "H 0.941 -0.481 2.070", "H 1.320 0.993 3.665", "H -1.298 -1.554 2.962", "H -0.738 -1.863 -0.737", "H 0.813 1.712 2.394", "H -0.972 0.372 3.330", "H -0.023 -1.490 -2.701", "H -2.459 0.201 2.918", "H 0.985 -5.087 -1.855"], "saddle 1": ["C 0.999 0.531 -1.807", "Si -0.843 0.734 -1.703", "C -1.409 2.344 -2.441", "C -1.737 -0.737 -2.401", "O -1.228 0.783 -0.028", "Si -2.423 1.438 0.834", "F -3.713 1.228 -0.133", "F -2.535 3.027 0.965", "F -2.947 0.588 2.081", "O 1.805 2.255 1.342", "O 0.374 -0.307 3.328", "P 1.050 -1.055 2.234", "O 2.253 -0.282 1.590", "O 1.606 -2.428 2.684", "O 0.034 -1.408 1.054", "O 0.997 -3.151 -0.988", "O 2.778 -3.835 0.930", "O -0.765 1.900 2.324", "H 1.344 -0.326 -1.209", "H 1.526 1.433 -1.461", "H 1.285 0.353 -2.857", "H -0.936 3.199 -1.930", "H -2.502 2.461 -2.381", "H -1.123 2.384 -3.505", "H -1.425 -1.662 -1.888", "H -1.507 -0.849 -3.473", "H -2.828 -0.630 -2.291", "H 0.856 2.304 1.600", "H 1.842 2.576 0.427", "H -0.411 1.103 2.808", "H 2.106 0.721 1.453", "H 2.100 -3.016 1.982", "H 0.585 -2.493 -0.390", "H 1.366 -2.624 -1.714", "H 2.719 -4.783 1.125", "H 2.197 -3.685 0.138", "H -0.445 -0.621 0.691", "H -1.045 2.529 3.008"], "intermediate 1": ["C 1.650 -0.831 0.879", "Si 0.147 -1.690 1.574", "C -0.369 -0.903 3.184", "C 0.445 -3.517 1.798", "O -1.131 -1.474 0.519", "Si -1.455 -1.472 -1.073", "F -2.761 -0.387 -0.896", "F -0.175 -2.468 -1.528", "F -2.506 -2.565 -1.683", "O -0.731 -0.252 -2.070", "O -1.332 4.390 -0.755", "P -0.509 3.039 -0.820", "O -0.505 2.372 0.592", "O -1.142 2.202 -1.884", "O 0.958 3.472 -1.082", "O -2.700 1.247 1.273", "O 2.759 1.725 -1.418", "O 1.722 -0.384 -2.889", "H 1.433 0.235 0.703", "H 2.492 -0.894 1.589", "H 1.970 -1.280 -0.073", "H 0.411 -1.047 3.950", "H -1.304 -1.349 3.562", "H -0.531 0.180 3.061", "H -0.463 -4.021 2.170", "H 1.252 -3.690 2.530", "H 0.737 -3.994 0.849", "H 0.218 -0.366 -2.414", "H 2.419 0.966 -1.950", "H -1.041 5.031 -0.082", "H -1.391 1.936 0.883", "H -0.955 0.766 -1.985", "H -2.838 0.611 0.538", "H -3.441 1.871 1.218", "H 1.675 2.729 -1.205", "H 3.018 1.339 -0.566", "H 2.153 -1.222 -2.648", "H 1.825 -0.306 -3.852"], "saddle 2": ["C 1.729 -0.754 1.215", "Si 0.139 -1.603 1.704", "C -0.518 -0.872 3.289", "C 0.382 -3.445 1.881", "O -1.020 -1.307 0.548", "Si -1.298 -1.414 -1.057", "F -2.736 -0.469 -0.903", "F 0.083 -2.348 -1.386", "F -2.234 -2.640 -1.611", "O -0.735 -0.222 -2.119", "O -1.188 4.345 -0.877", "P -0.434 2.965 -0.850", "O -0.536 2.297 0.540", "O -1.143 2.163 -1.937", "O 1.050 3.253 -1.124", "O -2.749 1.266 1.137", "O 2.694 1.422 -1.380", "O 1.720 -0.317 -3.242", "H 1.565 0.333 1.134", "H 2.511 -0.925 1.973", "H 2.101 -1.130 0.248", "H 0.187 -1.045 4.119", "H -1.484 -1.326 3.564", "H -0.667 0.215 3.189", "H -0.572 -3.944 2.119", "H 1.092 -3.665 2.695", "H 0.778 -3.888 0.953", "H 0.160 -0.354 -2.525", "H 2.381 0.782 -2.070", "H -0.877 5.016 -0.244", "H -1.468 1.897 0.809", "H -0.979 1.063 -2.012", "H -2.845 0.585 0.430", "H -3.478 1.892 0.996", "H 1.744 2.440 -1.219", "H 2.747 0.906 -0.559", "H 1.736 0.010 -4.157", "H 2.165 -1.180 -3.270"], "intermediate 2": ["C 0.053 -0.521 -2.478", "Si 0.819 -1.824 -1.390", "C 0.155 -3.518 -1.801", "C 2.679 -1.802 -1.501", "O 0.340 -1.481 0.182", "Si 0.898 -1.644 1.725", "F 2.048 -2.764 2.045", "F -0.293 -2.785 2.137", "F 2.167 -0.504 1.484", "O -2.881 5.055 0.096", "O -1.385 3.760 1.689", "P -1.047 2.284 1.393", "O -0.368 2.094 0.022", "O -0.095 1.892 2.549", "O -2.358 1.468 1.393", "O 0.294 -0.593 2.901", "O -2.338 -0.790 0.300", "O 2.078 1.657 -0.080", "H -1.042 -0.496 -2.358", "H 0.274 -0.732 -3.537", "H 0.449 0.478 -2.238", "H 0.573 -4.278 -1.121", "H 0.418 -3.802 -2.834", "H -0.943 -3.544 -1.708", "H 3.086 -0.803 -1.282", "H 3.131 -2.522 -0.798", "H 2.992 -2.085 -2.520", "H -2.606 4.938 -0.828", "H -3.796 4.731 0.128", "H -1.996 4.263 1.024", "H 0.681 1.954 -0.014", "H 0.097 0.888 2.688", "H 2.602 2.365 0.326", "H -0.483 -0.936 3.370", "H -2.653 -0.718 -0.616", "H -1.396 -1.080 0.229", "H 2.196 0.868 0.500", "H -2.348 0.526 0.924"], "saddle 3": ["C 0.843 -2.877 1.329", "Si 2.012 -1.606 0.634", "C 2.591 -0.445 1.968", "C 3.417 -2.421 -0.271", "O 1.086 -0.706 -0.493", "Si 1.352 0.923 -1.194", "F 0.545 0.430 -2.537", "F 2.958 0.678 -1.046", "F 1.661 2.403 -1.922", "O -2.846 2.662 1.263", "O -3.301 -0.015 -0.815", "P -2.217 -0.706 0.109", "O -3.051 -1.856 0.822", "O -1.196 -1.429 -0.762", "O -1.621 0.260 1.094", "O -2.148 1.665 -2.572", "O -1.395 3.342 -0.689", "O 0.444 1.671 -0.018", "H -0.006 -2.405 1.846", "H 0.446 -3.540 0.544", "H 1.383 -3.502 2.060", "H 3.264 0.333 1.578", "H 3.137 -1.013 2.740", "H 1.734 0.048 2.455", "H 3.038 -3.044 -1.098", "H 4.117 -1.681 -0.688", "H 3.977 -3.076 0.417", "H -2.617 3.120 2.087", "H -2.452 1.752 1.337", "H -2.921 0.626 -1.480", "H -3.712 -1.546 1.466", "H -0.027 -1.092 -0.637", "H -1.327 1.237 -2.879", "H -2.641 1.910 -3.372", "H -1.765 2.832 -1.475", "H -2.043 3.162 0.110", "H -0.563 2.807 -0.437", "H -0.153 1.099 0.525"], "intermediate 3": ["C -0.389 2.753 1.691", "Si -0.209 2.617 -0.153", "C 1.024 3.830 -0.822", "C -1.857 2.669 -1.006", "O 0.451 1.024 -0.394", "Si 0.764 -0.001 -1.918", "F 1.108 -0.867 -3.301", "F 2.283 -0.208 -1.364", "F 0.473 1.347 -2.769", "O -0.438 -3.559 -2.019", "O -1.623 -0.784 3.217", "P -0.850 -1.239 1.922", "O 0.452 -0.534 1.684", "O -1.840 -1.003 0.731", "O -0.710 -2.761 2.212", "O -0.453 -0.995 -1.432", "O 2.585 -2.128 0.833", "O 0.715 -4.007 0.466", "H 0.567 2.574 2.208", "H -0.728 3.772 1.945", "H -1.135 2.042 2.077", "H 1.158 3.720 -1.908", "H 2.003 3.698 -0.333", "H 0.678 4.857 -0.619", "H -2.507 1.860 -0.636", "H -2.353 3.630 -0.790", "H -1.760 2.570 -2.097", "H -1.324 -3.951 -2.041", "H -0.054 -3.833 -1.153", "H -1.800 0.171 3.283", "H 0.508 0.463 0.451", "H -0.482 -1.932 -1.792", "H 1.008 -4.896 0.722", "H -1.361 -0.963 -0.168", "H 1.909 -1.524 1.217", "H 2.840 -1.688 0.006", "H 1.519 -3.417 0.520", "H -0.170 -3.304 1.530"], "saddle 4": ["C -0.624 1.076 3.439", "Si -1.313 0.131 1.996", "C -1.967 -1.531 2.504", "C -2.571 1.125 1.053", "O -0.048 -0.176 0.846", "Si 2.030 -0.618 1.324", "F 1.318 -1.627 2.347", "F 3.558 -0.921 1.817", "F 2.029 0.932 1.746", "O 0.067 1.594 -1.123", "O -1.257 -1.973 -0.890", "P -0.930 -1.541 -2.374", "O -1.602 -2.433 -3.338", "O 0.647 -1.551 -2.391", "O -1.373 -0.045 -2.583", "O 2.644 1.338 -1.921", "O 1.931 -0.158 -4.091", "O 2.240 -0.978 -0.236", "H -1.440 1.272 4.156", "H 0.160 0.510 3.966", "H -0.207 2.045 3.124", "H -2.355 -2.095 1.642", "H -2.797 -1.389 3.218", "H -1.192 -2.135 2.998", "H -2.914 0.585 0.157", "H -2.158 2.097 0.737", "H -3.448 1.321 1.692", "H -0.852 0.638 -2.056", "H -0.245 2.494 -0.941", "H -0.794 -1.431 -0.203", "H -0.012 0.530 0.132", "H 1.118 -1.016 -3.139", "H 3.352 1.989 -1.800", "H 2.850 0.595 -1.320", "H 1.006 1.664 -1.435", "H 2.268 0.521 -3.457", "H 1.355 0.322 -4.707", "H 1.527 -1.158 -0.890"], "the products' complex": ["C -0.630 -0.796 3.056", "Si -0.129 0.797 2.235", "C -1.489 2.073 2.303", "C 1.454 1.481 2.942", "O 0.117 0.391 0.612", "Si 2.885 -0.889 -0.156", "F 3.032 0.678 0.043", "F 4.376 -1.444 -0.243", "F 2.313 -1.516 1.185", "O -2.783 1.867 -1.844", "O -1.263 -1.362 -0.603", "P -1.210 -1.202 -2.160", "O -1.275 -2.643 -2.759", "O 0.012 -0.425 -2.574", "O -2.543 -0.568 -2.663", "O -0.059 2.083 -1.487", "O 0.973 -3.854 -2.267", "O 2.128 -1.329 -1.475", "H -0.818 -0.631 4.130", "H -1.554 -1.198 2.608", "H 0.159 -1.558 2.961", "H -1.204 2.982 1.748", "H -1.699 2.365 3.346", "H -2.420 1.681 1.863", "H 1.302 1.784 3.992", "H 1.786 2.368 2.378", "H 2.261 0.733 2.914", "H -2.685 0.406 -2.368", "H -1.840 2.131 -1.716", "H -0.710 -0.670 -0.077", "H 0.148 1.128 -0.045", "H 0.563 2.770 -1.768", "H 0.107 1.297 -2.058", "H 1.405 -4.220 -3.055", "H -3.134 2.472 -2.515", "H -0.419 -3.178 -2.605", "H 1.541 -3.107 -1.985", "H 1.302 -0.895 -1.891"], "intermediate 4": ["C -2.196 -1.192 -2.145", "Si -0.522 -0.373 -2.227", "C -0.696 1.473 -2.416", "C 0.525 -1.079 -3.599", "O 0.258 -0.615 -0.771", "Si 0.754 -1.763 0.259", "F 0.464 -3.060 -0.774", "F -0.280 -2.433 1.349", "F 2.333 -2.168 0.331", "O -0.016 0.565 4.741", "O 1.089 -0.531 1.554", "P 1.538 0.920 1.639", "O 0.491 1.875 1.008", "O 1.803 1.271 3.125", "O 2.895 1.207 0.955", "O 3.177 1.001 -1.569", "O -1.723 -0.765 3.073", "O -1.945 1.223 1.218", "H -2.102 -2.283 -2.021", "H -2.767 -1.002 -3.070", "H -2.780 -0.798 -1.298", "H -1.306 1.900 -1.604", "H -1.183 1.717 -3.375", "H 0.289 1.968 -2.400", "H 0.069 -0.869 -4.581", "H 1.532 -0.631 -3.592", "H 0.634 -2.170 -3.499", "H 1.058 1.002 3.799", "H -1.231 -1.446 2.573", "H -2.485 1.950 1.565", "H -0.514 1.619 1.097", "H -0.491 1.330 5.103", "H 2.548 1.568 -2.046", "H 2.962 1.118 -0.069", "H -2.505 -1.212 3.432", "H -0.682 0.071 4.197", "H 2.981 0.100 -1.874", "H -1.975 0.514 1.909"], "saddle 5": ["C -2.253 -1.148 -2.241", "Si -0.561 -0.371 -2.250", "C -0.658 1.486 -2.248", "C 0.481 -0.987 -3.665", "O 0.199 -0.826 -0.813", "Si 0.739 -2.075 0.015", "F 0.651 -3.295 -1.067", "F -0.189 -2.744 1.134", "F 2.307 -2.181 0.308", "O -0.174 0.989 4.869", "O 0.919 -0.576 1.738", "P 1.429 0.839 1.729", "O 0.430 1.812 1.017", "O 1.726 1.355 3.174", "O 2.807 1.048 1.038", "O 3.167 0.810 -1.497", "O -1.455 -0.686 3.141", "O -2.051 1.113 1.168", "H -2.184 -2.247 -2.206", "H -2.811 -0.870 -3.151", "H -2.833 -0.810 -1.367", "H -1.281 1.856 -1.420", "H -1.104 1.832 -3.195", "H 0.342 1.940 -2.158", "H 0.047 -0.668 -4.627", "H 1.505 -0.582 -3.604", "H 0.545 -2.087 -3.667", "H 0.972 1.234 3.859", "H -0.618 -0.881 2.658", "H -2.619 1.835 1.476", "H -0.560 1.554 1.062", "H -0.696 1.794 5.011", "H 2.589 1.400 -2.008", "H 2.879 0.928 0.027", "H -1.871 -1.540 3.332", "H -0.767 0.372 4.371", "H 2.989 -0.077 -1.849", "H -2.037 0.454 1.903"]}, "run_times": ["search by a learned potential (OrbMol-v2) plus a model of solvation (38 atoms): 877 s on 32 vCPUs (AMD EPYC).", "convergence of saddles, with the descents to their ends, by B3LYP-D4 in C-PCM water, in PySCF, 11 runs (38 atoms): 239 to 2,337 s each on 16 vCPUs (AMD EPYC, Intel Xeon).", "relaxation of the lowest candidates by B3LYP-D4 in C-PCM water, in PySCF, 7 runs (38 atoms): 580 to 1,509 s each on 16 vCPUs (AMD EPYC, Intel Xeon).", "vibrations by B3LYP-D4 in C-PCM water, in PySCF, 24 runs (38 atoms): 897 to 1,433 s each on 32 vCPUs (AMD EPYC, Intel Xeon).", "def2-TZVPD single points in PySCF, in four functionals in SMD water, and in ωB97M-V also in C-PCM and a vacuum, 15 runs (38 atoms): 739 to 1,726 s each on 16 vCPUs (AMD EPYC, Intel Xeon).", "search by a learned potential (OrbMol-v2) plus a model of solvation, 4 runs (15 to 20 atoms): 20 to 636 s each on 16 vCPUs (AMD EPYC, Intel Xeon).", "relaxation of the lowest candidates by B3LYP-D4 in C-PCM water, in PySCF, 3 runs (18 to 20 atoms): 146 to 518 s each on 8 vCPUs (AMD EPYC).", "vibrations by B3LYP-D4 in C-PCM water, in PySCF, 3 runs (18 to 20 atoms): 258 to 352 s each on 16 vCPUs (AMD EPYC, Intel Xeon).", "def2-TZVPD single points in PySCF, in four functionals in SMD water, and in ωB97M-V also in C-PCM and a vacuum, 6 runs (3 to 20 atoms): 18 to 464 s each on 4 vCPUs (AMD EPYC, Intel Xeon).", "search by a learned potential (OrbMol-v2) plus a model of solvation, 2 runs (3 to 6 atoms): 10 to 93 s each on 4 vCPUs (AMD EPYC).", "relaxation of the lowest candidates by B3LYP-D4 in C-PCM water, in PySCF, 3 runs (3 to 15 atoms): 16 to 24 s each on 4 vCPUs (AMD EPYC).", "vibrations by B3LYP-D4 in C-PCM water, in PySCF, 3 runs (3 to 15 atoms): 7 to 264 s each on 4 vCPUs (AMD EPYC)."]}